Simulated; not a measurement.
{"formula": "Ta2Rh3Pt3", "space_group": "Pmmm", "property": "plasma frequency and Fermi velocity", "method": {"name": "r²SCAN", "program": "The DFT code and BoltzTraP2 26.3.1", "known_error": "In our tests on 28 metals, its plasma frequencies missed the measured ones by 13% in the median and were mostly too high, most of all in the magnets Fe and FeSn, at 1.7 and 2.6 times the measured."}, "notes": ["BoltzTraP2 interpolated the bands from 1872 irreducible k-points. The sums over the Fermi surface are at 300 K, without spin–orbit coupling. The plasma frequency is Drude's, unscreened. All electrons are taken to have one mean free path λ, which isn't calculated. Correlations that make electrons heavier are left out."], "values": {"plasma_frequency_eV": 3.58, "rms_fermi_velocity_1e5_m_per_s": 3.88, "resistivity_times_mean_free_path_1e-16_ohm_m2": 17.8, "lowest_plasma_frequency_eV": 3.28, "highest_plasma_frequency_eV": 3.76, "resistivity_times_mean_free_path_along_best_axis_1e-16_ohm_m2": 16.3, "resistivity_times_mean_free_path_along_worst_axis_1e-16_ohm_m2": 20.6}, "structure": {"cell": {"a": 3.915, "b": 3.961, "c": 7.727}, "sites": [["Ta", "2q", 0, 0, 0.2442], ["Rh", "1b", 0.5, 0, 0], ["Rh", "1d", 0.5, 0, 0.5], ["Rh", "1e", 0, 0.5, 0], ["Pt", "1g", 0, 0.5, 0.5], ["Pt", "2t", 0.5, 0.5, 0.2482]], "relaxed_in": "r²SCAN", "starting_structure": "a calculated one from the Alexandria database"}, "ground_state": {"method": "r²SCAN", "program": "dft", "energy_above_hull_meV_per_atom": 5, "magnetic_order": "none"}, "notes_on_the_results": {"notes": ["The plasma frequency is 3.76 eV along b, 3.67 along a and 3.28 along c, with a root mean square of 3.58. On their own k-mesh, these sums have 0.49 states per eV and atom at the Fermi level.", "The resistivity times λ is 16.3 × 10⁻¹⁶ Ω m² along b, 17.2 along a and 20.6 along c, with a harmonic mean of 17.8."]}, "run_times": {"this_property": ["r²SCAN single point with band energies (8 atoms, 392 k-points, bands at 117 k-points): 32 s on 4 vCPUs (AMD EPYC).", "r²SCAN single point with band energies, 7 runs (8 atoms, 392 k-points): from 11 s (bands at 300 k-points) to 16 s (bands at 729 k-points) on 16 vCPUs (AMD EPYC), summing to 94 s.", "BoltzTraP2, band interpolation and Boltzmann transport, 4 runs (8 atoms, 8 bands): from 6 s (117 irreducible k-points) to 27 s (1,872 irreducible k-points) on 4 vCPUs (AMD EPYC), summing to 52 s.", "Together these used 31 vCPU-minutes."]}}